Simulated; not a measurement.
{"material": "amorphous Ta₂Ti₂O₉ on 4H-SiC", "family": "amorphous insulators on GaN and silicon carbide", "design": {"channel": "4H-SiC", "host": "Ti", "guest": "Ta", "share": 0.5, "nitrogen": 0}, "what": "one periodic stack of amorphous Ta₂Ti₂O₉ and 4H-SiC(0001), with two interfaces", "formula": "Ta14Ti14C120H24O75Si120", "method": "Quenched from the melt with the learned potential PET-MAD, and partly relaxed in r²SCAN with the channel's inner planes held. The barriers use this stack's line-up, HSE06 edges for the channel, and dielectric-dependent PBE0 edges for the vibrating glass. The channel is two mirrored halves, whose backs are capped with hydrogen and face each other across a gap.", "check_against_measurements": {"summary": "Barriers for holes were compared with 18 photoemission values from three groups, mostly of simple oxides on GaN. A change of insulator within one group's values was 0.63 eV off, against 1.03 eV for predicting no change, but among the metal oxides alone it was hardly better than predicting no change. Barriers for electrons failed the same check (1.6 eV off, no better than no change), and oxynitrides, the interface's own dipole and the other properties are unchecked.", "properties": {"barrier for holes": {"bar": "missed, with an error in a change of 0.63 eV, where 0.5 was allowed and predicting no change gives 1.03", "least_change_taken_as_resolved": "0.65 eV"}}, "failed": {"barrier for electrons": "an error in a change of 1.63 eV, against a bar of 0.50 and 1.60 for predicting no change"}}, "known_limit": "Against 12 measured cases on GaN and SiC, ten of this method's conduction edges were within about 0.8 eV, as often high as low. MgO's was about 3 eV too low, and that of an oxide of Al and Ti 1.5 eV too high. So a change in the barrier for electrons between insulators was no better than predicting none.", "caveats": ["By our own rule, a cell is partly crystallised if its cations' strongest Bragg peak is over half a perfect crystal's. Glassy ones have 0.15 to 0.4 of it, and some lie between.", "The hybrid's gaps of these glasses can miss those of real films by about 2 eV either way. Silica's is 9.9 eV against a measured 8.9 (Afanas'ev and Stesmans, 2000), and MgO's barriers on GaN are 2.3 eV for holes and 0.1 for electrons, against a measured 1.2 and 2.8 (Supardan and colleagues, 2019)."], "quench_ps": 13.8, "partly_crystallised": false, "strongest_bragg_peak_of_the_cations": 0.286, "barriers_ev": {"electrons": 0.073, "holes": 1.944}, "r2scan_gap_at_one_k_point_ev": 1.997, "largest_force_left_ev_angstrom": 0.105, "structure_from_learned_potential": {"lattice_angstrom": [[9.228, 5.328, 0.0], [-9.228, 5.328, 0.0], [0.0, 0.0, 44.429]], "sites_fractional": [["Si", 0.9985, 0.5024, 0.6161], ["Si", 0.1719, 0.8345, 0.6178], ["Si", 0.9987, 0.0002, 0.6154], ["Si", 0.162, 0.3363, 0.617], ["Si", 0.3349, 0.6669, 0.6178], ["Si", 0.3283, 0.1658, 0.6184], ["Si", 0.4967, 0.5, 0.6157], ["Si", 0.6716, 0.8354, 0.6177], ["Si", 0.5027, 0.0016, 0.6174], ["Si", 0.6682, 0.3415, 0.6178], ["Si", 0.8369, 0.673, 0.6133], ["Si", 0.8335, 0.1685, 0.6181], ["C", 0.1682, 0.6671, 0.6031], ["C", 0.3356, 0.0024, 0.6035], ["C", 0.1652, 0.1697, 0.6032], ["C", 0.3305, 0.5003, 0.6022], ["C", 0.5025, 0.834, 0.6035], ["C", 0.4979, 0.3322, 0.6037], ["C", 0.666, 0.6678, 0.6023], ["C", 0.833, 0.0027, 0.6023], ["C", 0.6677, 0.1716, 0.6041], ["C", 0.8337, 0.5034, 0.6017], ["C", 0.0065, 0.8374, 0.6017], ["C", 0.9966, 0.3345, 0.6027], ["Si", 0.1671, 0.6668, 0.5605], ["Si", 0.3337, 0.0005, 0.5607], ["Si", 0.1666, 0.1675, 0.5605], ["Si", 0.3324, 0.5001, 0.5601], ["Si", 0.5004, 0.8332, 0.5607], ["Si", 0.4994, 0.3325, 0.5606], ["Si", 0.666, 0.6671, 0.5599], ["Si", 0.8329, 0.0007, 0.5602], ["Si", 0.6668, 0.1676, 0.5609], ["Si", 0.8332, 0.5, 0.5597], ["Si", 0.0019, 0.8343, 0.5597], ["Si", 0.9993, 0.3332, 0.5602], ["C", 0.1667, 0.5, 0.5461], ["C", 0.3333, 0.8333, 0.5461], ["C", 0.1667, 1.0, 0.5461], ["C", 0.3333, 0.3333, 0.5461], ["C", 0.5, 0.6667, 0.5461], ["C", 0.5, 0.1667, 0.5461], ["C", 0.6667, 0.5, 0.5461], ["C", 0.8333, 0.8333, 0.5461], ["C", 0.6667, 1.0, 0.5461], ["C", 0.8333, 0.3333, 0.5461], ["C", 0.0, 0.6667, 0.5461], ["C", 0.0, 0.1667, 0.5461], ["Si", 0.1667, 0.5, 0.5035], ["Si", 0.3333, 0.8333, 0.5035], ["Si", 0.1667, 1.0, 0.5035], ["Si", 0.3333, 0.3333, 0.5035], ["Si", 0.5, 0.6667, 0.5035], ["Si", 0.5, 0.1667, 0.5035], ["Si", 0.6667, 0.5, 0.5035], ["Si", 0.8333, 0.8333, 0.5035], ["Si", 0.6667, 1.0, 0.5035], ["Si", 0.8333, 0.3333, 0.5035], ["Si", 0.0, 0.6667, 0.5035], ["Si", 0.0, 0.1667, 0.5035], ["C", 0.1667, 0.6667, 0.4893], ["C", 0.3333, 0.0, 0.4893], ["C", 0.1667, 0.1667, 0.4893], ["C", 0.3333, 0.5, 0.4893], ["C", 0.5, 0.8333, 0.4893], ["C", 0.5, 0.3333, 0.4893], ["C", 0.6667, 0.6667, 0.4893], ["C", 0.8333, 0.0, 0.4893], ["C", 0.6667, 0.1667, 0.4893], ["C", 0.8333, 0.5, 0.4893], ["C", 0.0, 0.8333, 0.4893], ["C", 0.0, 0.3333, 0.4893], ["Si", 0.1667, 0.6667, 0.4468], ["Si", 0.3333, 0.0, 0.4468], ["Si", 0.1667, 0.1667, 0.4468], ["Si", 0.3333, 0.5, 0.4468], ["Si", 0.5, 0.8333, 0.4468], ["Si", 0.5, 0.3333, 0.4468], ["Si", 0.6667, 0.6667, 0.4468], ["Si", 0.8333, 0.0, 0.4468], ["Si", 0.6667, 0.1667, 0.4468], ["Si", 0.8333, 0.5, 0.4468], ["Si", 0.0, 0.8333, 0.4468], ["Si", 0.0, 0.3333, 0.4468], ["C", 1.0, 0.5, 0.4328], ["C", 0.1667, 0.8333, 0.4328], ["C", 0.0, 0.0, 0.4328], ["C", 0.1667, 0.3333, 0.4328], ["C", 0.3333, 0.6667, 0.4328], ["C", 0.3333, 0.1667, 0.4328], ["C", 0.5, 0.5, 0.4328], ["C", 0.6667, 0.8333, 0.4328], ["C", 0.5, 1.0, 0.4328], ["C", 0.6667, 0.3333, 0.4328], ["C", 0.8333, 0.6667, 0.4328], ["C", 0.8333, 0.1667, 0.4328], ["Si", 1.0, 0.5, 0.3901], ["Si", 0.1667, 0.8333, 0.3901], ["Si", 0.0, 0.0, 0.3901], ["Si", 0.1667, 0.3333, 0.3901], ["Si", 0.3333, 0.6667, 0.3901], ["Si", 0.3333, 0.1667, 0.3901], ["Si", 0.5, 0.5, 0.3901], ["Si", 0.6667, 0.8333, 0.3901], ["Si", 0.5, 1.0, 0.3901], ["Si", 0.6667, 0.3333, 0.3901], ["Si", 0.8333, 0.6667, 0.3901], ["Si", 0.8333, 0.1667, 0.3901], ["C", 0.1667, 0.6667, 0.3759], ["C", 0.3333, 0.0, 0.3759], ["C", 0.1667, 0.1667, 0.3759], ["C", 0.3333, 0.5, 0.3759], ["C", 0.5, 0.8333, 0.3759], ["C", 0.5, 0.3333, 0.3759], ["C", 0.6667, 0.6667, 0.3759], ["C", 0.8333, 0.0, 0.3759], ["C", 0.6667, 0.1667, 0.3759], ["C", 0.8333, 0.5, 0.3759], ["C", 0.0, 0.8333, 0.3759], ["C", 0.0, 0.3333, 0.3759], ["H", 0.1667, 0.6667, 0.3518], ["H", 0.3333, 0.0, 0.3518], ["H", 0.1667, 0.1667, 0.3518], ["H", 0.3333, 0.5, 0.3518], ["H", 0.5, 0.8333, 0.3518], ["H", 0.5, 0.3333, 0.3518], ["H", 0.6667, 0.6667, 0.3518], ["H", 0.8333, 0.0, 0.3518], ["H", 0.6667, 0.1667, 0.3518], ["H", 0.8333, 0.5, 0.3518], ["H", 0.0, 0.8333, 0.3518], ["H", 0.0, 0.3333, 0.3518], ["Si", 0.0006, 0.5065, 0.0002], ["Si", 0.1675, 0.8349, 0.0001], ["Si", 0.9979, 0.0031, 0.9999], ["Si", 0.178, 0.3407, 0.9969], ["Si", 0.3362, 0.6702, 1.0], ["Si", 0.3314, 0.1614, 0.9991], ["Si", 0.5027, 0.5062, 0.0021], ["Si", 0.6681, 0.8339, 0.0007], ["Si", 0.502, 0.0, 0.0011], ["Si", 0.6685, 0.332, 0.999], ["Si", 0.8316, 0.6678, 0.0018], ["Si", 0.8326, 0.1683, 0.9991], ["C", 0.1689, 0.6697, 0.0142], ["C", 0.3342, 0.9991, 0.0145], ["C", 0.1683, 0.1694, 0.0127], ["C", 0.335, 0.5036, 0.0147], ["C", 0.5021, 0.8343, 0.0147], ["C", 0.4997, 0.333, 0.0123], ["C", 0.6688, 0.67, 0.0159], ["C", 0.8325, 0.0027, 0.0144], ["C", 0.668, 0.168, 0.0144], ["C", 0.8312, 0.4997, 0.0146], ["C", 0.0008, 0.8358, 0.0139], ["C", 0.0042, 0.3365, 0.0112], ["Si", 0.1673, 0.6673, 0.0566], ["Si", 0.3332, 0.9997, 0.0568], ["Si", 0.167, 0.1676, 0.0559], ["Si", 0.3329, 0.5004, 0.0568], ["Si", 0.5004, 0.8334, 0.0569], ["Si", 0.4999, 0.3328, 0.056], ["Si", 0.6671, 0.6675, 0.0575], ["Si", 0.833, 0.0006, 0.0567], ["Si", 0.6672, 0.167, 0.0567], ["Si", 0.8326, 0.4995, 0.0568], ["Si", 0.0003, 0.834, 0.0566], ["Si", 0.0012, 0.3337, 0.0555], ["C", 0.1667, 0.5, 0.0707], ["C", 0.3333, 0.8333, 0.0707], ["C", 0.1667, 1.0, 0.0707], ["C", 0.3333, 0.3333, 0.0707], ["C", 0.5, 0.6667, 0.0707], ["C", 0.5, 0.1667, 0.0707], ["C", 0.6667, 0.5, 0.0707], ["C", 0.8333, 0.8333, 0.0707], ["C", 0.6667, 1.0, 0.0707], ["C", 0.8333, 0.3333, 0.0707], ["C", 0.0, 0.6667, 0.0707], ["C", 0.0, 0.1667, 0.0707], ["Si", 0.1667, 0.5, 0.1133], ["Si", 0.3333, 0.8333, 0.1133], ["Si", 0.1667, 1.0, 0.1133], ["Si", 0.3333, 0.3333, 0.1133], ["Si", 0.5, 0.6667, 0.1133], ["Si", 0.5, 0.1667, 0.1133], ["Si", 0.6667, 0.5, 0.1133], ["Si", 0.8333, 0.8333, 0.1133], ["Si", 0.6667, 1.0, 0.1133], ["Si", 0.8333, 0.3333, 0.1133], ["Si", 0.0, 0.6667, 0.1133], ["Si", 0.0, 0.1667, 0.1133], ["C", 0.1667, 0.6667, 0.1275], ["C", 0.3333, 0.0, 0.1275], ["C", 0.1667, 0.1667, 0.1275], ["C", 0.3333, 0.5, 0.1275], ["C", 0.5, 0.8333, 0.1275], ["C", 0.5, 0.3333, 0.1275], ["C", 0.6667, 0.6667, 0.1275], ["C", 0.8333, 0.0, 0.1275], ["C", 0.6667, 0.1667, 0.1275], ["C", 0.8333, 0.5, 0.1275], ["C", 0.0, 0.8333, 0.1275], ["C", 0.0, 0.3333, 0.1275], ["Si", 0.1667, 0.6667, 0.17], ["Si", 0.3333, 0.0, 0.17], ["Si", 0.1667, 0.1667, 0.17], ["Si", 0.3333, 0.5, 0.17], ["Si", 0.5, 0.8333, 0.17], ["Si", 0.5, 0.3333, 0.17], ["Si", 0.6667, 0.6667, 0.17], ["Si", 0.8333, 0.0, 0.17], ["Si", 0.6667, 0.1667, 0.17], ["Si", 0.8333, 0.5, 0.17], ["Si", 0.0, 0.8333, 0.17], ["Si", 0.0, 0.3333, 0.17], ["C", 1.0, 0.5, 0.1841], ["C", 0.1667, 0.8333, 0.1841], ["C", 0.0, 0.0, 0.1841], ["C", 0.1667, 0.3333, 0.1841], ["C", 0.3333, 0.6667, 0.1841], ["C", 0.3333, 0.1667, 0.1841], ["C", 0.5, 0.5, 0.1841], ["C", 0.6667, 0.8333, 0.1841], ["C", 0.5, 1.0, 0.1841], ["C", 0.6667, 0.3333, 0.1841], ["C", 0.8333, 0.6667, 0.1841], ["C", 0.8333, 0.1667, 0.1841], ["Si", 1.0, 0.5, 0.2267], ["Si", 0.1667, 0.8333, 0.2267], ["Si", 0.0, 0.0, 0.2267], ["Si", 0.1667, 0.3333, 0.2267], ["Si", 0.3333, 0.6667, 0.2267], ["Si", 0.3333, 0.1667, 0.2267], ["Si", 0.5, 0.5, 0.2267], ["Si", 0.6667, 0.8333, 0.2267], ["Si", 0.5, 1.0, 0.2267], ["Si", 0.6667, 0.3333, 0.2267], ["Si", 0.8333, 0.6667, 0.2267], ["Si", 0.8333, 0.1667, 0.2267], ["C", 0.1667, 0.6667, 0.2409], ["C", 0.3333, 0.0, 0.2409], ["C", 0.1667, 0.1667, 0.2409], ["C", 0.3333, 0.5, 0.2409], ["C", 0.5, 0.8333, 0.2409], ["C", 0.5, 0.3333, 0.2409], ["C", 0.6667, 0.6667, 0.2409], ["C", 0.8333, 0.0, 0.2409], ["C", 0.6667, 0.1667, 0.2409], ["C", 0.8333, 0.5, 0.2409], ["C", 0.0, 0.8333, 0.2409], ["C", 0.0, 0.3333, 0.2409], ["H", 0.1667, 0.6667, 0.265], ["H", 0.3333, 0.0, 0.265], ["H", 0.1667, 0.1667, 0.265], ["H", 0.3333, 0.5, 0.265], ["H", 0.5, 0.8333, 0.265], ["H", 0.5, 0.3333, 0.265], ["H", 0.6667, 0.6667, 0.265], ["H", 0.8333, 0.0, 0.265], ["H", 0.6667, 0.1667, 0.265], ["H", 0.8333, 0.5, 0.265], ["H", 0.0, 0.8333, 0.265], ["H", 0.0, 0.3333, 0.265], ["O", 0.6733, 0.1285, 0.8172], ["O", 0.9245, 0.6318, 0.8604], ["Ti", 0.8485, 0.015, 0.9368], ["O", 0.5095, 0.1696, 0.7852], ["Ta", 0.86, 0.1655, 0.8231], ["O", 0.2363, 0.1159, 0.9046], ["O", 0.0531, 0.9731, 0.7034], ["O", 0.917, 0.1562, 0.7843], ["O", 0.4793, 0.4981, 0.6519], ["O", 0.6764, 0.3157, 0.9622], ["O", 0.7239, 0.7289, 0.8644], ["O", 0.8493, 0.5852, 0.7755], ["O", 0.6465, 0.9709, 0.7591], ["O", 0.1773, 0.6971, 0.8015], ["O", 0.6917, 0.7243, 0.7473], ["Ti", 0.012, 0.3597, 0.6862], ["Ta", 0.3474, 0.5016, 0.6813], ["O", 0.2198, 0.3648, 0.9608], ["O", 0.3476, 0.6819, 0.9632], ["Ti", 0.5695, 0.7821, 0.7321], ["O", 0.9817, 0.5001, 0.6533], ["Ti", 0.4739, 0.836, 0.9359], ["Ti", 0.6682, 0.0101, 0.6811], ["O", 0.3439, 0.8621, 0.9162], ["O", 0.6603, 0.0051, 0.9193], ["O", 0.4897, 0.4354, 0.7827], ["O", 0.7933, 0.3122, 0.8977], ["O", 0.15, 0.351, 0.6537], ["O", 0.5116, 0.9932, 0.6542], ["Ta", 0.2552, 0.4512, 0.8494], ["O", 0.1598, 0.8358, 0.9627], ["O", 0.4403, 0.6108, 0.8489], ["Ti", 0.3252, 0.8538, 0.6851], ["Ta", 0.6628, 0.6488, 0.934], ["Ta", 0.946, 0.4758, 0.8733], ["O", 0.052, 0.5221, 0.7605], ["O", 0.035, 0.5702, 0.9094], ["O", 0.1776, 0.4943, 0.7008], ["O", 0.9942, 0.5368, 0.9647], ["O", 0.2666, 0.2783, 0.8504], ["O", 0.8415, 0.6737, 0.7019], ["O", 0.5083, 0.8489, 0.8142], ["O", 0.686, 0.3798, 0.6546], ["O", 0.0161, 0.9687, 0.865], ["O", 0.8067, 0.8414, 0.9156], ["Ta", 0.2475, 0.1191, 0.6972], ["O", 0.357, 0.9159, 0.7686], ["O", 0.3988, 0.6892, 0.7555], ["O", 0.1366, 0.5373, 0.8596], ["Ti", 0.8534, 0.4613, 0.7467], ["O", 0.4881, 0.1372, 0.9166], ["Ta", 0.1172, 0.1616, 0.88], ["Ti", 0.6803, 0.5903, 0.772], ["O", 0.3035, 0.1534, 0.6547], ["O", 0.3583, 0.0265, 0.6991], ["O", 0.8174, 0.1577, 0.9617], ["O", 0.4965, 0.8622, 0.702], ["O", 0.4983, 0.6862, 0.9187], ["O", 0.1914, 0.8314, 0.6543], ["O", 0.6833, 0.7016, 0.8047], ["O", 0.3381, 0.6613, 0.6548], ["O", 0.2378, 0.4007, 0.8965], ["Ti", 0.9891, 0.6649, 0.9375], ["O", 0.6967, 0.845, 0.6545], ["O", 0.8219, 0.6673, 0.9647], ["O", 0.5164, 0.5355, 0.966], ["O", 0.647, 0.4167, 0.7401], ["O", 0.8482, 0.6868, 0.6501], ["O", 0.903, 0.3849, 0.8298], ["Ti", 0.8219, 0.1449, 0.7441], ["O", 0.7781, 0.9727, 0.838], ["O", 0.4933, 0.6201, 0.707], ["O", 0.702, 0.1329, 0.7097], ["Ta", 0.2469, 0.7246, 0.7578], ["O", 0.504, 0.9957, 0.9642], ["Ti", 0.0627, 0.5103, 0.8033], ["Ta", 0.2804, 0.9994, 0.9294], ["O", 0.3184, 0.1285, 0.9629], ["O", 0.8088, 0.6116, 0.9129], ["Ta", 0.8686, 0.8483, 0.6832], ["Ta", 0.9006, 0.7788, 0.8821], ["O", 0.5167, 0.4722, 0.9154], ["O", 0.9855, 0.9819, 0.6516], ["O", 0.3022, 0.1646, 0.7397], ["Ta", 0.621, 0.7765, 0.8334], ["O", 0.0741, 0.8403, 0.9121], ["O", 0.1861, 0.4408, 0.8092], ["O", 0.8321, 0.1679, 0.6553], ["O", 0.9775, 0.1364, 0.9107], ["Ta", 0.4747, 0.2813, 0.7605], ["Ti", 0.5383, 0.9993, 0.7891], ["Ti", 0.3548, 0.4791, 0.9294], ["O", 0.7929, 0.2845, 0.7604], ["Ta", 0.6708, 0.1896, 0.9295], ["O", 0.9795, 0.0081, 0.9636], ["Ti", 0.8377, 0.5283, 0.675], ["O", 0.7669, 0.9224, 0.7068], ["O", 0.8943, 0.4448, 0.7055], ["O", 0.0123, 0.24, 0.8549], ["O", 0.9732, 0.2312, 0.7165], ["O", 0.3023, 0.3202, 0.6977], ["O", 0.6713, 0.829, 0.9633], ["O", 0.2075, 0.7525, 0.7173]]}, "structure_after_r2scan": {"lattice_angstrom": [[9.228, 5.328, 0.0], [-9.228, 5.328, 0.0], [0.0, 0.0, 44.429]], "sites_fractional": [["Si", 0.9972, 0.5005, 0.6159], ["Si", 0.1702, 0.8324, 0.6176], ["Si", 0.9971, 0.9979, 0.6157], ["Si", 0.1607, 0.3342, 0.6165], ["Si", 0.333, 0.6648, 0.6178], ["Si", 0.3272, 0.1635, 0.6181], ["Si", 0.4951, 0.4981, 0.6156], ["Si", 0.6698, 0.8339, 0.6174], ["Si", 0.501, 0.9996, 0.6172], ["Si", 0.6665, 0.3395, 0.6175], ["Si", 0.8353, 0.6711, 0.6134], ["Si", 0.8323, 0.1667, 0.6179], ["C", 0.1667, 0.6654, 0.6031], ["C", 0.3344, 0.0006, 0.6035], ["C", 0.1637, 0.1675, 0.6033], ["C", 0.3295, 0.4989, 0.6021], ["C", 0.5007, 0.8323, 0.6035], ["C", 0.4965, 0.3308, 0.6036], ["C", 0.6646, 0.6661, 0.6024], ["C", 0.8322, 0.0012, 0.6023], ["C", 0.6664, 0.1698, 0.6042], ["C", 0.8325, 0.5019, 0.6017], ["C", 0.0049, 0.8356, 0.6018], ["C", 0.9955, 0.3329, 0.6026], ["Si", 0.1668, 0.6663, 0.5604], ["Si", 0.3335, 0.0001, 0.5606], ["Si", 0.1662, 0.167, 0.5604], ["Si", 0.3322, 0.4998, 0.5601], ["Si", 0.5001, 0.8328, 0.5607], ["Si", 0.4991, 0.3321, 0.5606], ["Si", 0.6658, 0.6668, 0.5599], ["Si", 0.8329, 0.0005, 0.5602], ["Si", 0.6666, 0.1674, 0.5608], ["Si", 0.8331, 0.4999, 0.5596], ["Si", 0.0018, 0.834, 0.5598], ["Si", 0.9989, 0.3329, 0.5601], ["C", 0.1667, 0.5, 0.5461], ["C", 0.3333, 0.8333, 0.5461], ["C", 0.1667, 1.0, 0.5461], ["C", 0.3333, 0.3333, 0.5461], ["C", 0.5, 0.6667, 0.5461], ["C", 0.5, 0.1667, 0.5461], ["C", 0.6667, 0.5, 0.5461], ["C", 0.8333, 0.8333, 0.5461], ["C", 0.6667, 1.0, 0.5461], ["C", 0.8333, 0.3333, 0.5461], ["C", 0.0, 0.6667, 0.5461], ["C", 0.0, 0.1667, 0.5461], ["Si", 0.1667, 0.5, 0.5035], ["Si", 0.3333, 0.8333, 0.5035], ["Si", 0.1667, 1.0, 0.5035], ["Si", 0.3333, 0.3333, 0.5035], ["Si", 0.5, 0.6667, 0.5035], ["Si", 0.5, 0.1667, 0.5035], ["Si", 0.6667, 0.5, 0.5035], ["Si", 0.8333, 0.8333, 0.5035], ["Si", 0.6667, 1.0, 0.5035], ["Si", 0.8333, 0.3333, 0.5035], ["Si", 0.0, 0.6667, 0.5035], ["Si", 0.0, 0.1667, 0.5035], ["C", 0.1667, 0.6667, 0.4893], ["C", 0.3333, 0.0, 0.4893], ["C", 0.1667, 0.1667, 0.4893], ["C", 0.3333, 0.5, 0.4893], ["C", 0.5, 0.8333, 0.4893], ["C", 0.5, 0.3333, 0.4893], ["C", 0.6667, 0.6667, 0.4893], ["C", 0.8333, 0.0, 0.4893], ["C", 0.6667, 0.1667, 0.4893], ["C", 0.8333, 0.5, 0.4893], ["C", 0.0, 0.8333, 0.4893], ["C", 0.0, 0.3333, 0.4893], ["Si", 0.1667, 0.6667, 0.4468], ["Si", 0.3333, 0.0, 0.4468], ["Si", 0.1667, 0.1667, 0.4468], ["Si", 0.3333, 0.5, 0.4468], ["Si", 0.5, 0.8333, 0.4468], ["Si", 0.5, 0.3333, 0.4468], ["Si", 0.6667, 0.6667, 0.4468], ["Si", 0.8333, 0.0, 0.4468], ["Si", 0.6667, 0.1667, 0.4468], ["Si", 0.8333, 0.5, 0.4468], ["Si", 0.0, 0.8333, 0.4468], ["Si", 0.0, 0.3333, 0.4468], ["C", 1.0, 0.5, 0.4328], ["C", 0.1667, 0.8333, 0.4328], ["C", 0.0, 0.0, 0.4328], ["C", 0.1667, 0.3333, 0.4328], ["C", 0.3333, 0.6667, 0.4328], ["C", 0.3333, 0.1667, 0.4328], ["C", 0.5, 0.5, 0.4328], ["C", 0.6667, 0.8333, 0.4328], ["C", 0.5, 1.0, 0.4328], ["C", 0.6667, 0.3333, 0.4328], ["C", 0.8333, 0.6667, 0.4328], ["C", 0.8333, 0.1667, 0.4328], ["Si", 1.0, 0.5, 0.3901], ["Si", 0.1667, 0.8333, 0.3901], ["Si", 0.0, 0.0, 0.3901], ["Si", 0.1667, 0.3333, 0.3901], ["Si", 0.3333, 0.6667, 0.3901], ["Si", 0.3333, 0.1667, 0.3901], ["Si", 0.5, 0.5, 0.3901], ["Si", 0.6667, 0.8333, 0.3901], ["Si", 0.5, 1.0, 0.3901], ["Si", 0.6667, 0.3333, 0.3901], ["Si", 0.8333, 0.6667, 0.3901], ["Si", 0.8333, 0.1667, 0.3901], ["C", 0.1667, 0.6667, 0.3759], ["C", 0.3333, 0.0, 0.3759], ["C", 0.1667, 0.1667, 0.3759], ["C", 0.3333, 0.5, 0.3759], ["C", 0.5, 0.8333, 0.3759], ["C", 0.5, 0.3333, 0.3759], ["C", 0.6667, 0.6667, 0.3759], ["C", 0.8333, 0.0, 0.3759], ["C", 0.6667, 0.1667, 0.3759], ["C", 0.8333, 0.5, 0.3759], ["C", 0.0, 0.8333, 0.3759], ["C", 0.0, 0.3333, 0.3759], ["H", 0.1667, 0.6667, 0.3518], ["H", 0.3333, 0.0, 0.3518], ["H", 0.1667, 0.1667, 0.3518], ["H", 0.3333, 0.5, 0.3518], ["H", 0.5, 0.8333, 0.3518], ["H", 0.5, 0.3333, 0.3518], ["H", 0.6667, 0.6667, 0.3518], ["H", 0.8333, 0.0, 0.3518], ["H", 0.6667, 0.1667, 0.3518], ["H", 0.8333, 0.5, 0.3518], ["H", 0.0, 0.8333, 0.3518], ["H", 0.0, 0.3333, 0.3518], ["Si", 0.0004, 0.503, 0.0004], ["Si", 0.1665, 0.8316, 0.0004], ["Si", 0.9971, 1.0, 0.9999], ["Si", 0.1776, 0.3378, 0.997], ["Si", 0.3357, 0.6683, 0.0007], ["Si", 0.3307, 0.1584, 0.999], ["Si", 0.5019, 0.5026, 0.0021], ["Si", 0.6672, 0.8308, 0.0007], ["Si", 0.5016, 0.9974, 0.0011], ["Si", 0.6682, 0.3287, 0.999], ["Si", 0.8312, 0.6647, 0.0018], ["Si", 0.8321, 0.1649, 0.9991], ["C", 0.168, 0.6668, 0.0145], ["C", 0.3339, 0.9967, 0.0144], ["C", 0.1678, 0.1666, 0.0126], ["C", 0.3348, 0.5013, 0.0146], ["C", 0.5023, 0.8326, 0.0149], ["C", 0.4993, 0.3301, 0.0122], ["C", 0.6682, 0.667, 0.0157], ["C", 0.8321, 0.9999, 0.0144], ["C", 0.6677, 0.1652, 0.0144], ["C", 0.831, 0.4971, 0.0145], ["C", 0.0, 0.8333, 0.0139], ["C", 0.0036, 0.3336, 0.0111], ["Si", 0.167, 0.6668, 0.0568], ["Si", 0.3332, 0.9991, 0.0567], ["Si", 0.1669, 0.167, 0.0558], ["Si", 0.3329, 0.5, 0.0567], ["Si", 0.5006, 0.8332, 0.057], ["Si", 0.4997, 0.3321, 0.056], ["Si", 0.667, 0.6671, 0.0574], ["Si", 0.8327, 0.0, 0.0566], ["Si", 0.667, 0.1664, 0.0566], ["Si", 0.8323, 0.4989, 0.0568], ["Si", 0.0001, 0.8335, 0.0566], ["Si", 0.001, 0.3331, 0.0555], ["C", 0.1667, 0.5, 0.0707], ["C", 0.3333, 0.8333, 0.0707], ["C", 0.1667, 1.0, 0.0707], ["C", 0.3333, 0.3333, 0.0707], ["C", 0.5, 0.6667, 0.0707], ["C", 0.5, 0.1667, 0.0707], ["C", 0.6667, 0.5, 0.0707], ["C", 0.8333, 0.8333, 0.0707], ["C", 0.6667, 1.0, 0.0707], ["C", 0.8333, 0.3333, 0.0707], ["C", 0.0, 0.6667, 0.0707], ["C", 0.0, 0.1667, 0.0707], ["Si", 0.1667, 0.5, 0.1133], ["Si", 0.3333, 0.8333, 0.1133], ["Si", 0.1667, 1.0, 0.1133], ["Si", 0.3333, 0.3333, 0.1133], ["Si", 0.5, 0.6667, 0.1133], ["Si", 0.5, 0.1667, 0.1133], ["Si", 0.6667, 0.5, 0.1133], ["Si", 0.8333, 0.8333, 0.1133], ["Si", 0.6667, 1.0, 0.1133], ["Si", 0.8333, 0.3333, 0.1133], ["Si", 0.0, 0.6667, 0.1133], ["Si", 0.0, 0.1667, 0.1133], ["C", 0.1667, 0.6667, 0.1275], ["C", 0.3333, 0.0, 0.1275], ["C", 0.1667, 0.1667, 0.1275], ["C", 0.3333, 0.5, 0.1275], ["C", 0.5, 0.8333, 0.1275], ["C", 0.5, 0.3333, 0.1275], ["C", 0.6667, 0.6667, 0.1275], ["C", 0.8333, 0.0, 0.1275], ["C", 0.6667, 0.1667, 0.1275], ["C", 0.8333, 0.5, 0.1275], ["C", 0.0, 0.8333, 0.1275], ["C", 0.0, 0.3333, 0.1275], ["Si", 0.1667, 0.6667, 0.17], ["Si", 0.3333, 0.0, 0.17], ["Si", 0.1667, 0.1667, 0.17], ["Si", 0.3333, 0.5, 0.17], ["Si", 0.5, 0.8333, 0.17], ["Si", 0.5, 0.3333, 0.17], ["Si", 0.6667, 0.6667, 0.17], ["Si", 0.8333, 0.0, 0.17], ["Si", 0.6667, 0.1667, 0.17], ["Si", 0.8333, 0.5, 0.17], ["Si", 0.0, 0.8333, 0.17], ["Si", 0.0, 0.3333, 0.17], ["C", 1.0, 0.5, 0.1841], ["C", 0.1667, 0.8333, 0.1841], ["C", 0.0, 0.0, 0.1841], ["C", 0.1667, 0.3333, 0.1841], ["C", 0.3333, 0.6667, 0.1841], ["C", 0.3333, 0.1667, 0.1841], ["C", 0.5, 0.5, 0.1841], ["C", 0.6667, 0.8333, 0.1841], ["C", 0.5, 1.0, 0.1841], ["C", 0.6667, 0.3333, 0.1841], ["C", 0.8333, 0.6667, 0.1841], ["C", 0.8333, 0.1667, 0.1841], ["Si", 1.0, 0.5, 0.2267], ["Si", 0.1667, 0.8333, 0.2267], ["Si", 0.0, 0.0, 0.2267], ["Si", 0.1667, 0.3333, 0.2267], ["Si", 0.3333, 0.6667, 0.2267], ["Si", 0.3333, 0.1667, 0.2267], ["Si", 0.5, 0.5, 0.2267], ["Si", 0.6667, 0.8333, 0.2267], ["Si", 0.5, 1.0, 0.2267], ["Si", 0.6667, 0.3333, 0.2267], ["Si", 0.8333, 0.6667, 0.2267], ["Si", 0.8333, 0.1667, 0.2267], ["C", 0.1667, 0.6667, 0.2409], ["C", 0.3333, 0.0, 0.2409], ["C", 0.1667, 0.1667, 0.2409], ["C", 0.3333, 0.5, 0.2409], ["C", 0.5, 0.8333, 0.2409], ["C", 0.5, 0.3333, 0.2409], ["C", 0.6667, 0.6667, 0.2409], ["C", 0.8333, 0.0, 0.2409], ["C", 0.6667, 0.1667, 0.2409], ["C", 0.8333, 0.5, 0.2409], ["C", 0.0, 0.8333, 0.2409], ["C", 0.0, 0.3333, 0.2409], ["H", 0.1667, 0.6667, 0.265], ["H", 0.3333, 0.0, 0.265], ["H", 0.1667, 0.1667, 0.265], ["H", 0.3333, 0.5, 0.265], ["H", 0.5, 0.8333, 0.265], ["H", 0.5, 0.3333, 0.265], ["H", 0.6667, 0.6667, 0.265], ["H", 0.8333, 0.0, 0.265], ["H", 0.6667, 0.1667, 0.265], ["H", 0.8333, 0.5, 0.265], ["H", 0.0, 0.8333, 0.265], ["H", 0.0, 0.3333, 0.265], ["O", 0.6633, 0.1096, 0.8181], ["O", 0.9233, 0.6151, 0.8603], ["Ti", 0.8448, 0.0021, 0.9366], ["O", 0.5112, 0.1572, 0.783], ["Ta", 0.852, 0.15, 0.8234], ["O", 0.2332, 0.0992, 0.9043], ["O", 0.0495, 0.9628, 0.7037], ["O", 0.9087, 0.1414, 0.7849], ["O", 0.4759, 0.494, 0.6518], ["O", 0.6764, 0.3106, 0.9621], ["O", 0.719, 0.7095, 0.865], ["O", 0.8485, 0.5786, 0.773], ["O", 0.638, 0.9585, 0.7584], ["O", 0.1714, 0.6732, 0.8021], ["O", 0.6823, 0.7107, 0.7472], ["Ti", 0.006, 0.3509, 0.6855], ["Ta", 0.341, 0.4927, 0.6808], ["O", 0.2184, 0.3588, 0.9607], ["O", 0.3479, 0.6836, 0.9641], ["Ti", 0.5626, 0.772, 0.7316], ["O", 0.9789, 0.4957, 0.6533], ["Ti", 0.4738, 0.8259, 0.9365], ["Ti", 0.6637, 0.002, 0.6801], ["O", 0.3427, 0.8518, 0.9166], ["O", 0.6585, 0.9937, 0.9194], ["O", 0.4923, 0.4248, 0.7828], ["O", 0.7948, 0.2992, 0.8984], ["O", 0.1474, 0.3472, 0.6534], ["O", 0.5094, 0.9896, 0.6541], ["Ta", 0.2548, 0.43, 0.8491], ["O", 0.1589, 0.8293, 0.9629], ["O", 0.4388, 0.5892, 0.848], ["Ti", 0.32, 0.8444, 0.6847], ["Ta", 0.6609, 0.6365, 0.9339], ["Ta", 0.9478, 0.4618, 0.8743], ["O", 0.0499, 0.5067, 0.76], ["O", 0.0361, 0.5618, 0.9092], ["O", 0.1711, 0.4847, 0.7007], ["O", 0.995, 0.5298, 0.9647], ["O", 0.2642, 0.2564, 0.8503], ["O", 0.8382, 0.6667, 0.702], ["O", 0.5064, 0.8309, 0.8139], ["O", 0.683, 0.3757, 0.6545], ["O", 0.0135, 0.9488, 0.8643], ["O", 0.8044, 0.828, 0.9155], ["Ta", 0.2438, 0.1101, 0.6966], ["O", 0.3449, 0.8982, 0.7713], ["O", 0.391, 0.677, 0.7551], ["O", 0.1348, 0.5139, 0.8599], ["Ti", 0.8509, 0.4489, 0.7459], ["O", 0.4883, 0.1282, 0.9169], ["Ta", 0.1117, 0.1405, 0.8793], ["Ti", 0.6788, 0.5825, 0.7723], ["O", 0.3014, 0.1473, 0.6544], ["O", 0.3556, 0.0183, 0.699], ["O", 0.8151, 0.15, 0.9616], ["O", 0.4934, 0.8548, 0.7013], ["O", 0.4936, 0.6708, 0.9192], ["O", 0.1879, 0.8271, 0.6543], ["O", 0.6899, 0.695, 0.805], ["O", 0.3341, 0.6574, 0.655], ["O", 0.2381, 0.3827, 0.8961], ["Ti", 0.9878, 0.6567, 0.9379], ["O", 0.6924, 0.8437, 0.6545], ["O", 0.8216, 0.6618, 0.9645], ["O", 0.5149, 0.5278, 0.9658], ["O", 0.6439, 0.3987, 0.7384], ["O", 0.8458, 0.6831, 0.6503], ["O", 0.9015, 0.367, 0.8293], ["Ti", 0.8153, 0.1322, 0.743], ["O", 0.7723, 0.9574, 0.8394], ["O", 0.4867, 0.6112, 0.7067], ["O", 0.697, 0.1233, 0.7098], ["Ta", 0.2383, 0.7097, 0.758], ["O", 0.5047, 0.9923, 0.964], ["Ti", 0.0621, 0.4857, 0.8027], ["Ta", 0.2818, 0.9901, 0.93], ["O", 0.3171, 0.1232, 0.9626], ["O", 0.8072, 0.5972, 0.9132], ["Ta", 0.8658, 0.8422, 0.6833], ["Ta", 0.8974, 0.7603, 0.8817], ["O", 0.5175, 0.458, 0.9155], ["O", 0.9819, 0.9783, 0.652], ["O", 0.3002, 0.1589, 0.7389], ["Ta", 0.6191, 0.7617, 0.8339], ["O", 0.0701, 0.8261, 0.9121], ["O", 0.1882, 0.4202, 0.8086], ["O", 0.83, 0.1646, 0.6553], ["O", 0.9749, 0.1212, 0.9101], ["Ta", 0.474, 0.2713, 0.7596], ["Ti", 0.5309, 0.9824, 0.7893], ["Ti", 0.3536, 0.462, 0.929], ["O", 0.7913, 0.2734, 0.7604], ["Ta", 0.6703, 0.1797, 0.9305], ["O", 0.9764, 0.0006, 0.9635], ["Ti", 0.8337, 0.5229, 0.6748], ["O", 0.7625, 0.9143, 0.707], ["O", 0.8905, 0.4362, 0.7048], ["O", 0.0116, 0.221, 0.8541], ["O", 0.9676, 0.2201, 0.7159], ["O", 0.2965, 0.3116, 0.6971], ["O", 0.6683, 0.823, 0.9631], ["O", 0.2037, 0.7445, 0.7175]]}, "definitions": "The barrier for holes is the channel's valence edge less the insulator's, and that for electrons is the insulator's conduction edge less the channel's. By our own rule, the glass's valence edge passes over one filled level for every 20 anions, which in oxides usually puts it 0.2 to 0.7 eV under the highest, and with nitrogen can put it further. Its conduction edge passes over up to as many empty levels that are spread over fewer than ten atoms.", "run_times": ["r²SCAN and HSE06 on the channel's crystal (8 atoms): 8 s on 16 vCPUs (Intel Xeon).", "melt, quench and vibrations of the glass with PET-MAD, 6 runs (104 atoms): 1,567 to 2,513 s each on 4 vCPUs (AMD EPYC).", "r²SCAN relaxation of the glass in the DFT code, 6 runs (104 atoms): 155 to 322 s each on 16 vCPUs (AMD EPYC, Intel Xeon).", "levels of the glass in the DFT code, once with HSE06 and twice with dielectric-dependent PBE0, 6 runs (104 atoms): 269 to 443 s each on 16 vCPUs (AMD EPYC, Intel Xeon).", "melt and quench of the insulator on the channel with PET-MAD, 10 runs (271 atoms): 1,381 to 6,287 s each on 16 vCPUs (AMD EPYC).", "r²SCAN relaxation of the stack in the DFT code, 10 runs (367 atoms): 197 to 466 s each on 16 vCPUs (AMD EPYC, Intel Xeon)."]}